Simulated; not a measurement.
{"formula": "Cd", "space_group": "P6_3/mmc", "property": "relaxed structure and ground state", "method": {"name": "BEEF-vdW", "program": "VASP 6.6.1", "in_general": "The crystal is relaxed with density functional theory in VASP, a plane-wave PAW code, using BEEF-vdW, a nonlocal van der Waals functional that was trained on molecules, solids and surfaces, with spin. DFT starts from a learned potential's guess (PET-MAD or PET-OMat) where that lies near the starting structure, and from the starting structure too where the guess goes far. A few collinear magnetic orders are tried wherever a moment survives, and the relaxation keeps the starting symmetry unless such an order lowers it. All this is at 0 K, for perfectly ordered crystals, without zero-point energy, spin–orbit coupling or a Hubbard U. VASP gives the energies, forces and stresses, and our own optimiser moves the atoms and the cell, with the stress corrected for the finite cutoff."}, "values": {"volume_Å3_per_atom": 23.74, "density_g_per_cm3": 7.86, "formation_energy_eV_per_atom": 0.0, "band_gap_eV": 0.0, "magnetic_order": "none"}, "structure": {"cell": {"a": 3.165, "c": 5.474}, "sites": [["Cd", "2c", "1/3", "2/3", 0.25]], "relaxed_in": "BEEF-vdW", "starting_structure": "a measured one from the Crystallography Open Database", "before_relaxation": {"space_group": "P6_3/mmc", "cell": {"a": 2.979, "c": 5.618}, "sites": [["Cd", "2c", "1/3", "2/3", 0.25]]}}, "measured": ["Measured at an unlisted temperature: a = 2.979 Å and c = 5.618 Å (Wyckoff, Crystal Structures, volume 1, 1963; COD 9008490). The relaxed volume is 10.0% larger."], "notes_on_the_results": {"notes": ["Relaxed Cd: space group P6_3/mmc, 2 atoms in the primitive cell, 23.74 Å³ per atom, 7.86 g/cm³", "Neighbours: Cd has 12 Cd (6 at 3.16 and 6 at 3.29 Å) [anticuboctahedron].", "Formation energy: 0.000 eV per atom, from hcp Cd (space group P6_3/mmc).", "Magnetism: no moments. No lower state came from starting with parallel spins.", "Band gap (BEEF-vdW): none, so it is a metal. The density of states at the Fermi level, averaged over about 0.1 eV, is 0.38 per eV per atom."]}, "run_times": {"this_calculation": ["VASP, BEEF-vdW single point, 3 runs (2 atoms, light settings): from 14 s (108 k-points, spin-polarised) to 19 s (1,008 k-points, spin-polarised) on 16 vCPUs (AMD EPYC), summing to 47 s.", "The learned potential PET-OMat, finite-difference Hessian to precondition DFT's relaxation, 2 runs (2 atoms): 7 to 9 s each on 4 vCPUs (Intel Xeon).", "VASP, BEEF-vdW relaxation, 2 runs (2 atoms): 1.8 min (1,183 k-points, 6 steps) and 3.7 min (2,890 k-points, 9 steps) on 16 vCPUs (AMD EPYC).", "VASP, BEEF-vdW single point with band energies (2 atoms, 1,029 k-points, bands at 218 k-points): 34 s on 16 vCPUs (AMD EPYC).", "Together these used 1.8 vCPU-hours."]}}